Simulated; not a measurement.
{"material": "amorphous SiO₂/largely crystalline HfO₂ with an oxide layer of 50% P and 50% Y", "family": "dipole layers between amorphous silica and largely crystalline hafnia", "design": {"dopant": "P", "codopant": "Y", "share": 50}, "added_cations_1e14_per_cm2": {"P": 3.63, "Y": 3.63}, "method": "Learned potentials made this structure. NEP89 quenched the two films, and PET-MAD relaxed them, and then, with every mass set to 25 u, melted the middle of the stack at 5000 K, held it at 3200 K for 4.5 ps, cooled it to 1400 K in 9 ps and then to 100 K, and relaxed it. r²SCAN at 500 eV (PAW, Γ point, dipole correction) then relaxed it for up to 12 steps, towards 0.12 eV/Å. Atoms tagged 0 stayed where the potentials put them, and those tagged 2 moved as one body. A threshold shift is the vacuum step of a blank, which is the same stack with a layer of HfO₂, less this stack's. In trials with P alone, no chain of bonds joined the silica to the hafnia in 3 of 16 cells. The shift of such a cell is that of two separate faces with the oxide between them, and not of a bonded gate stack.", "check_against_measurements": "This method missed its check: for six elements, differences between mean shifts were 0.32 V off, where 0.25 was allowed and predicting no change gives 0.44. That supports a large change's direction, and not its size. The other quantities are unchecked. No measured shift was compared for P. Measured with Y alone, in other stacks: −0.14 V for 0.1 nm of its oxide, and −0.22 V for 0.7 nm (Zheng et al., IEEE Transactions on Electron Devices, 2022).", "limits": "There is no silicon channel, gate metal or fixed charge, and the layer was put at the interface by hand. The potentials have no explicit long-range electrostatics. PET-MAD's energies favour large dipoles more than r²SCAN's do, so it probably exaggerates differences between layers. The slab's free faces can set its gap.", "note": "This is one small glass. Its step scatters by about 0.8 V from glass to glass, so only the mean of many is a prediction. A state's shares are as the DFT code divides it among the atoms, and another division would give other shares.", "caution": "Some of these results are doubtful; see the notes after them.", "zero_of_the_shifts": "The blank only adds HfO₂ to HfO₂, which should shift nothing, yet its vacuum step lies 0.26 ± 0.05 V from that of the stack with no layer, for an unknown cause. So the zero of these shifts is unsure by about that much, and those from the blank were mostly more negative than the measured ones.", "threshold_shift_of_all_cells_V": {"mean": -0.352, "standard_error": 0.103, "cells": 126, "mean_from_the_stack_with_no_layer": -0.091}, "r2SCAN": {"vacuum_step_hafnia_less_silica_eV": -2.074, "slab_gap_eV": 3.781, "highest_filled_state_shares": {"Si": 0.0, "O": 0.94, "Hf": 0.01, "P": 0.04, "Y": 0.01}, "lowest_empty_state_shares": {"Si": 0.0, "O": 0.39, "Hf": 0.61, "P": 0.0, "Y": 0.0}, "threshold_shift_V": 1.223, "largest_force_left_eV_per_angstrom": 0.091, "dopants": {"P": {"effective_coordination_number": 3.87, "oxygen_bond_angstrom": 1.538, "share_of_its_oxygens_on_Si": 0.12, "share_of_its_oxygens_on_Hf": 0.5}, "Y": {"effective_coordination_number": 5.86, "oxygen_bond_angstrom": 2.281, "share_of_its_oxygens_on_Si": 0.22, "share_of_its_oxygens_on_Hf": 0.57}}, "Si_O_Si_bridges": 46, "oxygens_on_one_Si": 4, "O_O_bonds": 0}, "structure_from_the_learned_potentials": {"cell_angstrom": [10.5, 10.5, 30.0], "elements": "Si O Si O O O O O O Si O O O O Si Si O Si O Si O O O O Si O Si Si O O Si O O Si Si Si O O O Si O Si O O O Si Si Si Si O O O O O O O O O O O Si Si O O Si O O Si O O O O O O O Hf Hf O O Hf O O O Hf O O Hf O Hf O O Hf O Hf O O Hf Hf O O Hf O O Hf O O O O Hf Hf Hf O O O O O Hf O Hf O O O O O O O O Hf Hf O O O Hf Hf Hf O O O O O O Hf Hf O P Y O Y O Y O O O O P O O O Y P O P O O O O O O", "tags": "000101000011010100011110011110011111011001010010000110010001110111100011112121111121212121212111112212112121222211122122222112111221221212221222111111111111111111111111", "positions_angstrom": [[9.522, 5.212, 6.515], [1.116, 10.161, 7.725], [8.882, 2.516, 6.508], [1.952, 9.888, 11.769], [2.77, 6.05, 5.682], [4.36, 5.063, 14.761], [8.828, 3.955, 5.731], [6.67, 3.954, 9.081], [2.35, 8.626, 5.8], [1.227, 9.735, 6.136], [0.696, 7.913, 13.224], [5.47, 3.564, 12.884], [7.623, 1.512, 6.241], [4.636, 8.057, 10.351], [9.323, 7.994, 6.454], [3.329, 4.406, 9.258], [2.025, 3.406, 5.42], [4.542, 7.228, 8.965], [2.175, 1.933, 7.47], [2.951, 0.491, 11.114], [7.045, 10.14, 10.814], [0.756, 1.822, 9.605], [2.454, 1.955, 11.568], [5.944, 7.46, 8.147], [6.15, 8.318, 6.767], [4.488, 0.298, 11.471], [4.497, 4.83, 13.073], [9.991, 8.276, 9.533], [2.87, 0.304, 9.505], [8.635, 5.38, 7.882], [1.447, 2.0, 6.013], [5.524, 8.816, 12.623], [6.373, 2.207, 10.858], [5.924, 10.288, 11.999], [9.256, 4.011, 11.896], [1.316, 2.817, 10.787], [1.71, 0.561, 5.292], [4.248, 3.116, 9.576], [6.425, 0.964, 13.031], [3.375, 7.465, 6.25], [9.518, 6.581, 5.672], [6.599, 2.479, 12.422], [7.717, 8.217, 6.347], [4.206, 5.739, 9.578], [3.365, 7.484, 7.876], [2.111, 4.739, 6.396], [1.531, 8.352, 11.854], [8.258, 4.146, 8.857], [6.875, 0.624, 7.407], [3.033, 4.495, 7.691], [9.944, 7.774, 7.96], [9.728, 9.996, 13.286], [0.129, 3.166, 11.789], [5.924, 9.937, 6.859], [8.842, 2.826, 8.106], [9.86, 9.899, 9.894], [4.935, 7.755, 5.795], [0.576, 4.932, 6.894], [10.242, 9.147, 5.766], [0.739, 7.793, 10.513], [8.208, 9.76, 9.77], [5.782, 2.689, 9.465], [5.98, 1.523, 8.399], [8.372, 8.099, 9.88], [4.6, 7.653, 11.937], [8.868, 4.364, 10.341], [5.18, 6.221, 12.47], [1.67, 0.915, 8.623], [10.326, 1.927, 6.136], [8.086, 10.448, 8.252], [1.965, 4.152, 10.091], [2.959, 7.587, 12.284], [8.067, 3.11, 12.617], [5.415, 9.651, 16.962], [1.413, 4.644, 24.703], [9.836, 7.87, 17.081], [8.418, 6.089, 23.173], [1.502, 0.953, 21.051], [6.696, 6.498, 18.872], [10.119, 7.691, 20.51], [3.617, 9.224, 19.964], [1.226, 6.276, 21.028], [6.662, 2.254, 22.697], [1.59, 10.12, 19.306], [1.407, 2.201, 24.64], [6.856, 3.946, 19.402], [3.162, 3.497, 24.279], [1.623, 3.439, 20.421], [6.663, 3.504, 24.284], [10.448, 0.982, 19.036], [4.916, 9.895, 24.7], [3.209, 2.198, 20.591], [10.16, 7.496, 22.682], [3.028, 7.412, 20.5], [8.398, 1.461, 20.887], [8.511, 8.914, 20.682], [6.898, 7.597, 20.633], [1.161, 5.086, 19.309], [6.666, 10.223, 22.886], [8.419, 9.901, 24.698], [4.834, 10.325, 18.686], [3.166, 4.968, 22.888], [10.02, 6.44, 18.816], [6.49, 2.311, 20.498], [10.163, 10.223, 22.876], [4.92, 1.032, 21.063], [3.161, 2.246, 22.692], [5.781, 6.784, 15.806], [4.916, 0.838, 23.177], [10.166, 8.75, 24.266], [1.414, 0.835, 23.165], [10.155, 2.25, 22.686], [9.461, 4.112, 16.322], [8.213, 9.098, 17.271], [8.243, 6.655, 16.782], [8.414, 2.208, 24.649], [4.916, 6.086, 23.176], [6.333, 9.004, 19.295], [3.168, 8.749, 24.27], [6.676, 7.502, 22.691], [3.17, 7.495, 22.687], [3.168, 10.219, 22.879], [4.91, 4.647, 24.708], [1.34, 8.75, 20.777], [1.234, 4.405, 17.417], [1.416, 7.453, 24.635], [3.138, 1.105, 18.907], [6.471, 8.016, 17.321], [5.096, 5.165, 19.234], [8.426, 7.458, 24.648], [6.665, 4.974, 22.894], [9.851, 3.926, 19.552], [8.414, 0.842, 23.171], [1.415, 6.081, 23.169], [10.342, 2.282, 20.52], [4.909, 2.204, 24.653], [4.704, 3.525, 20.42], [4.921, 7.454, 24.646], [8.416, 4.652, 24.704], [10.165, 4.968, 22.884], [5.01, 6.576, 20.946], [6.671, 8.751, 24.276], [10.162, 3.498, 24.275], [1.417, 9.895, 24.69], [5.474, 5.281, 15.85], [8.427, 10.38, 19.041], [4.941, 4.813, 17.21], [8.465, 5.683, 14.704], [9.464, 5.255, 12.864], [8.392, 4.974, 18.297], [10.373, 8.983, 18.734], [6.451, 1.128, 18.899], [3.16, 5.466, 19.579], [0.076, 8.872, 15.473], [2.953, 7.795, 17.415], [8.817, 7.754, 14.164], [1.903, 7.198, 18.419], [2.797, 7.265, 16.01], [2.0, 6.101, 14.213], [0.409, 4.604, 16.146], [2.962, 4.823, 12.738], [9.955, 8.765, 14.04], [4.324, 7.421, 18.066], [1.178, 4.146, 14.938], [6.709, 4.498, 15.456], [2.672, 9.329, 17.556], [8.442, 6.351, 21.048], [0.204, 6.167, 15.848]]}, "structure_after_r2SCAN": {"cell_angstrom": [10.5, 10.5, 30.0], "elements": "Si O Si O O O O O O Si O O O O Si Si O Si O Si O O O O Si O Si Si O O Si O O Si Si Si O O O Si O Si O O O Si Si Si Si O O O O O O O O O O O Si Si O O Si O O Si O O O O O O O Hf Hf O O Hf O O O Hf O O Hf O Hf O O Hf O Hf O O Hf Hf O O Hf O O Hf O O O O Hf Hf Hf O O O O O Hf O Hf O O O O O O O O Hf Hf O O O Hf Hf Hf O O O O O O Hf Hf O P Y O Y O Y O O O O P O O O Y P O P O O O O O O", "tags": "000101000011010100011110011110011111011001010010000110010001110111100011112121111121212121212111112212112121222211122122222112111221221212221222111111111111111111111111", "positions_angstrom": [[9.522, 5.212, 6.515], [1.116, 10.161, 7.725], [8.882, 2.516, 6.508], [2.014, 9.919, 11.727], [2.77, 6.05, 5.682], [4.316, 5.12, 14.62], [8.828, 3.955, 5.731], [6.67, 3.954, 9.081], [2.35, 8.626, 5.8], [1.227, 9.735, 6.136], [0.72, 7.959, 13.118], [5.482, 3.591, 12.817], [7.623, 1.512, 6.241], [4.651, 8.101, 10.322], [9.323, 7.994, 6.454], [3.328, 4.409, 9.258], [2.025, 3.406, 5.42], [4.542, 7.228, 8.965], [2.175, 1.933, 7.47], [3.004, 0.532, 11.083], [7.094, 10.167, 10.82], [0.762, 1.81, 9.617], [2.486, 1.979, 11.558], [5.944, 7.46, 8.147], [6.15, 8.318, 6.767], [4.538, 0.341, 11.444], [4.512, 4.862, 12.945], [10.017, 8.296, 9.516], [2.907, 0.337, 9.479], [8.635, 5.38, 7.882], [1.447, 2.0, 6.013], [5.558, 8.853, 12.609], [6.426, 2.213, 10.843], [5.966, 10.33, 11.99], [9.295, 4.03, 11.868], [1.328, 2.817, 10.782], [1.71, 0.561, 5.292], [4.258, 3.127, 9.589], [6.468, 1.003, 13.028], [3.375, 7.465, 6.25], [9.518, 6.581, 5.672], [6.635, 2.513, 12.401], [7.717, 8.217, 6.347], [4.194, 5.751, 9.591], [3.365, 7.484, 7.876], [2.111, 4.739, 6.396], [1.588, 8.393, 11.774], [8.258, 4.146, 8.857], [6.875, 0.624, 7.407], [3.033, 4.495, 7.691], [9.944, 7.774, 7.96], [9.797, 10.06, 13.052], [0.143, 3.148, 11.795], [5.924, 9.937, 6.859], [8.842, 2.826, 8.106], [9.889, 9.917, 9.869], [4.935, 7.755, 5.795], [0.576, 4.932, 6.894], [10.242, 9.147, 5.766], [0.804, 7.817, 10.442], [8.24, 9.768, 9.768], [5.789, 2.689, 9.464], [5.98, 1.523, 8.399], [8.408, 8.11, 9.902], [4.646, 7.695, 11.901], [8.894, 4.352, 10.323], [5.242, 6.254, 12.395], [1.67, 0.915, 8.623], [10.326, 1.927, 6.136], [8.086, 10.448, 8.252], [1.95, 4.152, 10.066], [3.005, 7.623, 12.242], [8.082, 3.19, 12.626], [5.395, 9.774, 16.709], [1.382, 4.785, 24.459], [9.818, 7.988, 16.857], [8.387, 6.23, 22.929], [1.474, 1.083, 20.808], [6.675, 6.64, 18.646], [10.088, 7.838, 20.27], [3.581, 9.368, 19.724], [1.192, 6.422, 20.784], [6.63, 2.394, 22.453], [1.562, 10.261, 19.06], [1.375, 2.341, 24.396], [6.836, 4.092, 19.21], [3.131, 3.637, 24.035], [1.6, 3.564, 20.169], [6.632, 3.644, 24.039], [10.423, 1.131, 18.79], [4.885, 10.036, 24.456], [3.18, 2.326, 20.346], [10.129, 7.637, 22.438], [2.999, 7.558, 20.257], [8.368, 1.592, 20.642], [8.478, 9.058, 20.432], [6.873, 7.746, 20.392], [1.134, 5.218, 19.078], [6.635, 10.364, 22.642], [8.388, 10.042, 24.453], [4.8, 10.461, 18.423], [3.135, 5.108, 22.644], [9.988, 6.576, 18.588], [6.458, 2.436, 20.253], [10.132, 10.363, 22.632], [4.889, 1.158, 20.825], [3.13, 2.387, 22.448], [5.742, 6.878, 15.606], [4.885, 0.978, 22.933], [10.135, 8.891, 24.022], [1.383, 0.975, 22.921], [10.124, 2.391, 22.442], [9.421, 4.23, 16.115], [8.192, 9.214, 17.044], [8.221, 6.774, 16.561], [8.383, 2.349, 24.405], [4.885, 6.226, 22.932], [6.294, 9.15, 19.051], [3.136, 8.889, 24.026], [6.645, 7.642, 22.447], [3.138, 7.635, 22.443], [3.137, 10.36, 22.635], [4.879, 4.788, 24.464], [1.316, 8.892, 20.538], [1.199, 4.516, 17.198], [1.384, 7.594, 24.391], [3.112, 1.243, 18.658], [6.448, 8.152, 17.088], [5.071, 5.304, 19.043], [8.395, 7.598, 24.404], [6.634, 5.115, 22.65], [9.825, 4.059, 19.317], [8.383, 0.982, 22.927], [1.384, 6.222, 22.925], [10.314, 2.419, 20.273], [4.878, 2.344, 24.409], [4.669, 3.648, 20.184], [4.89, 7.595, 24.402], [8.384, 4.792, 24.46], [10.134, 5.109, 22.639], [4.985, 6.72, 20.717], [6.64, 8.892, 24.032], [10.13, 3.638, 24.031], [1.386, 10.036, 24.446], [5.447, 5.376, 15.678], [8.397, 10.526, 18.782], [4.92, 4.918, 17.039], [8.413, 5.816, 14.497], [9.534, 5.326, 12.762], [8.358, 5.102, 18.071], [10.343, 9.127, 18.5], [6.414, 1.27, 18.65], [3.131, 5.602, 19.355], [0.097, 9.027, 15.299], [2.926, 7.925, 17.183], [8.827, 7.892, 14.024], [1.858, 7.328, 18.164], [2.792, 7.384, 15.783], [2.005, 6.146, 14.03], [0.368, 4.703, 15.929], [2.992, 4.865, 12.563], [9.994, 8.866, 13.867], [4.288, 7.557, 17.86], [1.139, 4.216, 14.736], [6.689, 4.605, 15.29], [2.656, 9.458, 17.314], [8.41, 6.498, 20.81], [0.189, 6.266, 15.636]]}, "notes_on_the_results": {"known_limit": "The melt's height was fixed by an assumed volume for each oxide, mostly near its crystal's, so the added thickness largely repeats that input, and says little about which volumes suit a glass. Also, the blank's own HfO₂ opens about two Si–O–Si bridges a cell, and leaves about four more oxygens on one Si, so a gain in bridges against the blank needn't mean that a layer makes any. "}, "run_times": ["melt and quench of 2 cells with the learned potential PET-MAD, 64 runs (168 atoms): 2,067 to 4,628 s each on 4 vCPUs (AMD EPYC, Intel Xeon).", "r²SCAN relaxation, 128 runs (168 atoms): 126 to 1,154 s each on 16 vCPUs (AMD EPYC, Intel Xeon).", "HSE06 single point, 4 runs (168 atoms): 426 to 1,003 s each on 16 vCPUs (AMD EPYC, Intel Xeon)."]}